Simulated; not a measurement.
{"material": "amorphous Zr₅₀Nb₃₅Ti₁₅ oxide", "nominal_atomic_percent": {"Nb": 11.02, "O": 68.5, "Ti": 4.72, "Zr": 15.75}, "how_its_cells_were_made": "The learned potential PET-MAD-S 1.6 cooled 6 melts of about 100 atoms (starting temperature 3600 to 4100 K) at 79 to 90 K/ps, with its pressure corrected to DFT's, to 45% of their starting temperature, and then to 300 K in a few ps. VASP, in r²SCAN+rVV10 without spin, then relaxed each glass's atoms and volume at 0 K. Springs kept the hot anions from pairing. So fast a quench leaves more disorder than a real glass has, and the composition may really crystallise or unmix.", "cell": "Number 4 of 6. One cell's values scatter about the glass's.", "atoms_in_the_cell": {"Nb": 12, "O": 70, "Ti": 5, "Zr": 15}, "structure": {"method": "A learned potential's quench, last relaxed in r²SCAN+rVV10 by our DFT code.", "cubic_cell_side_angstrom": 10.95, "positions_angstrom": {"Nb": [[7.1, 4.33, 9.95], [10.25, 6.98, 9.81], [10.76, 7.76, 5.95], [2.65, 0.9, 0.86], [5.04, 9.55, 8.08], [7.98, 9.83, 0.43], [8.15, 4.95, 2.53], [3.58, 4.6, 6.49], [4.95, 6.27, 3.33], [7.62, 1.28, 3.19], [1.34, 1.81, 7.27], [8.48, 1.28, 9.29]], "O": [[1.74, 3.8, 6.36], [1.22, 0.07, 6.21], [8.84, 5.72, 9.48], [3.69, 5.77, 10.32], [3.2, 1.64, 7.37], [1.26, 3.48, 3.69], [3.07, 1.3, 4.62], [1.27, 10.51, 0.14], [5.29, 5.56, 1.47], [4.2, 3.31, 5.24], [8.71, 1.82, 4.8], [3.23, 2.04, 10.39], [0.74, 6.26, 2.89], [10.68, 10.79, 3.91], [3.52, 9.65, 3.93], [0.76, 5.54, 9.59], [1.65, 0.79, 2.57], [6.14, 1.39, 4.76], [8.36, 7.07, 6.25], [8.53, 1.23, 7.36], [9.59, 0.26, 10.65], [3.71, 10.43, 1.29], [7.39, 10.62, 9.77], [5.13, 7.89, 2.2], [4.5, 10.31, 6.27], [3.75, 4.65, 3.05], [1.09, 8.26, 9.25], [0.19, 5.8, 5.63], [4.28, 6.05, 5.49], [10.78, 7.22, 0.56], [6.85, 2.13, 9.56], [3.14, 7.9, 0.53], [3.57, 8.33, 7.46], [5.69, 7.96, 4.74], [9.29, 2.88, 9.84], [1.22, 3.24, 8.68], [9.81, 8.04, 4.38], [0.2, 0.78, 8.47], [9.49, 8.74, 9.73], [10.5, 6.73, 7.75], [1.81, 4.31, 0.91], [7.68, 4.42, 0.77], [7.15, 10.89, 1.77], [2.47, 5.98, 7.57], [10.22, 4.54, 0.96], [8.41, 4.25, 5.63], [9.6, 9.51, 1.56], [3.59, 2.37, 1.97], [1.5, 8.44, 5.46], [4.46, 4.06, 7.96], [7.07, 8.27, 0.35], [8.11, 10.32, 4.79], [6.3, 5.93, 9.83], [10.91, 2.06, 5.92], [10.2, 4.14, 7.34], [9.74, 4.26, 3.36], [7.31, 4.06, 7.94], [9.26, 1.5, 2.28], [4.73, 8.28, 9.51], [10.01, 9.35, 6.75], [6.7, 9.17, 7.33], [4.71, 0.12, 9.03], [8.75, 6.63, 2.3], [3.23, 7.23, 3.56], [5.31, 3.59, 10.5], [1.34, 9.06, 2.59], [5.7, 1.87, 7.14], [7.08, 2.93, 2.8], [6.7, 5.53, 3.68], [0.69, 1.91, 0.62]], "Ti": [[3.2, 8.66, 2.17], [0.82, 5.04, 7.76], [4.6, 1.17, 5.77], [0.55, 4.65, 2.27], [3.04, 2.97, 3.64]], "Zr": [[7.39, 2.56, 6.2], [0.25, 3.5, 10.51], [1.77, 10.58, 4.3], [4.75, 2.2, 8.99], [7.41, 8.63, 5.51], [9.84, 0.2, 5.7], [10.54, 3.91, 5.19], [5.27, 7.22, 0.24], [10.73, 0.34, 1.76], [3.84, 4.24, 0.81], [8.67, 5.45, 7.32], [0.14, 10.04, 9.56], [2.85, 7.24, 9.25], [10.59, 7.88, 2.48], [3.71, 8.23, 5.38]]}}, "density": {"method": "The volume that VASP's r²SCAN+rVV10 gave after the learned potential's quench.", "known_error": "It was 4% from the measured density (root mean square) in 45 oxide glasses and dense films.", "g_per_cm3": 4.86}, "thermal_conductivity": {"method": "Calculated by the harmonic theory of Allen and Feldman, in r²SCAN+rVV10 without spin, by our plane-wave PAW DFT code. That relaxed the cell's atoms again at its volume, to 0.003 eV/Å, and found its force constants by perturbation theory, at 500 eV and Γ. They were interpolated to 4×4×4 wavevectors, with the long-ranged forces of the Born charges. A mode's diffusivity sums its couplings to the others by the heat flux, and we gave that sum's delta function a Gaussian's standard deviation of 1.1 meV, which is four spacings of the lower half of the modes. The modes have Bose–Einstein statistics, and the structure is frozen at every temperature. Anharmonicity, the long free paths of sound waves, any electrons' heat and a film's interfaces are left out.", "known_error": "It usually reads low, and it failed its check on films. For about 55 bulk oxide glasses at room temperature, it gave a median 0.8 of the measured value, and 0.65 to 1.1 for eight in ten. About a quarter of those were measured as diffusivities, which we multiplied by our own heat capacities. For 19 oxide and nitride films the median was 0.8 too, but that range was 0.5 to 1.6, and it predicted the changes between one laboratory's films no better than assuming none. In–Zn and In–Ga–Zn oxides read 0.45 to 0.75, and no oxide of Hf or Zr could be checked. Other temperatures are nearly unchecked, and the cold values can be much lower still, as Si₃N₄'s was at 100 K.", "cautions": ["Some of these results are doubtful; see the notes after them."], "at_300_k_w_per_m_k": 0.949, "along_x_y_and_z_at_300_k_w_per_m_k": [0.825, 1.01, 1.01], "by_temperature_w_per_m_k": {"100 K": 0.464, "150 K": 0.653, "200 K": 0.787, "250 K": 0.881, "300 K": 0.949, "400 K": 1.04, "500 K": 1.08, "600 K": 1.11}, "notes_on_the_results": {"cautions": ["In this cell, some interpolated modes away from Γ are imaginary, and are left out."]}}, "dielectric_response": {"method": "Perturbation theory in r²SCAN+rVV10 by our DFT code, on a shifted 2×2×2 mesh, with the ions' part from the harmonic modes at Γ. One soft mode can dominate that part in a cell.", "known_error": "These weren't themselves checked against measurements. In 356 oxide cells both constants were a median 2% above those of a method in VASP, whose static constant erred by about 25% against measured oxides. That one was 1.6 to 1.8 times too high for five of nine films with much La or Zr, and only 0.4 to 0.6 of the four highest measured constants, those of Nb₂O₅, SrTa₂O₆, LaLuO₃ and a bismuth borate.", "electronic_dielectric_constant": 4.83, "static_dielectric_constant": 25.2, "mean_born_charges_e": {"Nb": 6.07, "O": -2.56, "Ti": 4.85, "Zr": 5.46}}, "run_times": ["r²SCAN+rVV10 relaxation, perturbation theory with a field and Allen–Feldman sums in our DFT code (102 atoms): 752 s on 16 vCPUs (AMD EPYC)."]}